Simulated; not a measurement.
{"formula": "CdNpO4", "space_group": "Cmmm", "property": "magnetic ground state among collinear orders", "method": {"name": "r²SCAN+U (U = 1 eV on Np)", "program": "dft", "known_error": "Our tests don't give its error for the magnetic order of a compound of Np or Pu, and it can choose the wrong order, or give one to a crystal that really has none."}, "notes": ["The moments are spins alone, and a site's is that within a sphere whose radius is about 0.4 of its atom's shortest bond.", "A label such as O1 counts that element's sites, in the structure's order.", "The values with spin–orbit coupling rest on a further run, with no atom moved and the spins started along c. All the others leave it out. A small change in an actinide's spin doesn't show that the coupling matters little.", "The moments on neptunium are the spins alone, without the orbital moment, which opposes the spin and is usually as large or larger. The real moments on neptunium, and their order, may be quite different, or they may vanish.", "With spin–orbit coupling a gap in r²SCAN+U is usually too narrow, so it needn't be nearer the real one than the gap without."], "caution": "Some of these results are doubtful; see the notes after them.", "values": {"magnetic_order": "antiferromagnetic", "kind_of_order_is_decided_in_this_method": true, "net_moment_μB_per_formula_unit": 0.0, "site_moments_μB": {"Np": [0.96, -0.96], "O1": [0.05, -0.05]}, "with_spin_orbit": {"sizes_of_spin_moments_μB": {"Np": 0.88}}, "without_it_on_the_same_k_points": {"sizes_of_spin_moments_μB": {"Np": 0.96}}, "list_of_orders": [{"order": "spins opposed in all of the Np–Np pairs at 3.50 Å, half at 4.91 Å, all at 6.84 Å and none at 7.05 Å", "energy_meV_per_magnetic_atom": -6.7}, {"order": "the ground state's order (spins opposed in all of the Np–Np pairs at 3.50 Å, half at 4.91 Å, all at 6.84 Å and all at 7.05 Å)", "energy_meV_per_magnetic_atom": -6.4}, {"order": "spins opposed in all of the Np–Np pairs at 3.50 Å, none at 4.91 Å, none at 6.84 Å and none at 7.05 Å", "energy_meV_per_magnetic_atom": -5.9}, {"order": "spins opposed in all of the Np–Np pairs at 3.50 Å, half at 4.91 Å, none at 6.84 Å and all at 7.05 Å", "energy_meV_per_magnetic_atom": -5.8}, {"order": "parallel spins", "energy_meV_per_magnetic_atom": 0}]}, "structure": {"cell": {"a": 6.837, "b": 7.048, "c": 3.498}, "sites": [["Cd", "2a", 0, 0, 0], ["Np", "2c", 0.5, 0, 0.5], ["O", "4h", 0.2196, 0, 0.5], ["O", "4i", 0, 0.3187, 0]], "relaxed_in": "r²SCAN+U (U = 1 eV on Np)", "starting_structure": "a calculated one, made by putting other elements into a structure from the Materials Project or the Crystallography Open Database and relaxing it with the learned potential PET-OMat"}, "ground_state": {"method": "r²SCAN+U", "program": "dft", "energy_above_hull_meV_per_atom": 0}, "notes_on_the_results": {"notes": ["By their coarse meshes of k-points, the list's energies can be several meV off.", "Spins are opposed in all of the Np–Np pairs at 3.50 Å and in half at 4.91 Å. The spins form alternating (111) layers, 2.8 Å apart.", "This is the lowest state found from ten collinear starts. The list's distances and energies, per Np, are from rougher runs with fewer k-points, on the structure relaxed from parallel spins. With the full k-points, and relaxed only where that promised a gain, this state lies 6.3 meV per Np below parallel spins. Relaxing this order promised next to no gain, so its structure is the one to which the parallel start relaxed. The list leaves out further states, from −5.5 up.", "The electrons with a U may settle in several states, and this is the lowest that a search found in this cell."]}}